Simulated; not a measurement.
{"formula": "Cs4CuGe2O7", "space_group": "P-1", "property": "refractive index and optical absorption", "method": {"name": "r²SCAN by independent particles, moved to HSE06's gap, without excitons, local fields, phonons or spin–orbit coupling", "program": "dft", "known_error": "We have no test on magnets, and in our tests on 54 other crystals with direct gaps over 1.2 eV, it missed the refractive index measured below the gap by 3% on average."}, "notes": ["The onsets share the error of HSE06's gap. In our tests on nine magnetic oxides of copper, HSE06's gap was always wider than the measured one, by 1.4 eV on average.", "The remaining notes are on the crystal's structure and ground state.", "r²SCAN can choose the wrong magnetic order, or give one to a crystal that really has none."], "caution": "Some of these results are doubtful; see the notes after them.", "structure": {"cell": {"a": 6.595, "b": 7.638, "c": 7.685, "alpha": 115.57, "beta": 108.64, "gamma": 99.79}, "sites": [["Cs", "2i", 0.1797, 0.7725, 0.4072], ["Cs", "2i", 0.4517, 0.7292, 0.9599], ["Cu", "1a", 0, 0, 0], ["Ge", "2i", 0.2756, 0.2707, 0.4161], ["O", "1h", 0.5, 0.5, 0.5], ["O", "2i", 0.0086, 0.2499, 0.2418], ["O", "2i", 0.2961, 0.2621, 0.6406], ["O", "2i", 0.2995, 0.0545, 0.2166]], "relaxed_in": "r²SCAN", "starting_structure": "a calculated one from the Open Quantum Materials Database"}, "values": {"refractive_index_at_long_wavelengths": 1.65, "electronic_permittivity": 2.71, "refractive_index_at_589_nm": 1.67, "refractive_index_at_589_nm_by_polarisation": {"at 32° from b": 1.64, "at 24° from a": 1.65, "at 46° from c": 1.71}, "birefringence_at_long_wavelengths": 0.061, "birefringence_at_589_nm": 0.069, "abbe_number": 46, "onset_of_direct_absorption_at_1_per_μm_eV": 3.89, "onset_above_band_gap_eV": 0.04, "onset_of_direct_absorption_at_10_per_μm_eV": 5.39, "direct_absorption_at_589_nm_per_μm": 0, "efficiency_of_an_ideal_solar_cell_0.5_μm_thick_by_direct_absorption_percent": 0.1}, "ground_state": {"method": "r²SCAN", "program": "dft", "energy_above_hull_meV_per_atom": 11, "magnetic_order": "antiferromagnetic", "kind_of_order_is_decided_in_this_method": false}, "notes_on_the_results": {"notes": ["Every transition is moved up by 2.14 eV, which makes the least direct gap 3.89 eV, as in HSE06. The band gap in HSE06 is 3.86 eV, and without phonons nothing is absorbed between the two.", "The transition across r²SCAN's least direct gap is forbidden or nearly so: its Kane energy 2|p|²/m is under 0.01 eV. No transition at that point up to 3.0 eV higher has a mean Kane energy of 1 eV.", "Some polarisation reaches 1 per μm at 3.89 eV, but from 3.96 to 5.14 eV none does, and only at 5.30 eV do they all. The first polarisation lies at 56° from c and the last at 19° from a, 51° apart. In between, the strongest absorption falls back to 0.00 per μm, at 4.08 eV.", "Up to 11 eV, the mean ε₂, smoothed by 0.1 eV, has peaks of 1.1 at 5.5 eV, 0.69 at 6.7 eV and 2.3 at 8.5 eV.", "The shift exceeds the gap that it corrects, so the strength of the absorption near the edge is uncertain. Where that absorption is strong, the index is uncertain too, even at long wavelengths. In a magnet one shift for all transitions is crude, and those within an ion's own shell, which colour many such crystals, are missing.", "A weaker band lies below the main absorption, and the onset at 1 per μm may be either's.", "The remaining notes are on the crystal's structure and ground state.", "The magnetic order is undecided, since the lowest states are too close to rank with confidence.", "The gap depends on the order: in r²SCAN and on the same k-points, another state, with a net moment of 1.0 μB per formula unit, has a gap that is 0.11 eV narrower.", "Without a U, the gap in r²SCAN of a compound with moments on an open d shell can be several times too narrow."]}, "run_times": {"this_property": ["HSE06 single point with band energies (28 atoms, 18 k-points, bands at 6 k-points, spin-polarised): 41 s on 32 vCPUs (AMD EPYC).", "r²SCAN single point with independent-particle optics (28 atoms, 80 k-points, 20-point k-mesh for the optics, 241 bands, k·p interpolation between the k-points, spin-polarised): 2.5 min on 16 vCPUs (Intel Xeon).", "r²SCAN single point with independent-particle optics (28 atoms, 80 k-points, 1 k-point for the optics, 47 empty bands, spin-polarised): 1.7 min on 16 vCPUs (Intel Xeon).", "Together these used 90 vCPU-minutes."]}}